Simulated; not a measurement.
{"formula": "Ba4Mg3Au", "space_group": "P4/mmm", "property": "Bader charges", "method": {"name": "r²SCAN, with Bader's analysis of the density", "program": "our DFT code", "known_error": "In our tests on over 100 crystals, our DFT code's and VASP's mean charges of an element differed by 0.01 e in the median, and by about 0.3 e at most, in perchlorates, where our DFT code's match a calculation with all the electrons."}, "notes": ["Sites are numbered by element in the order of the structure's list, and are given only where an element's atoms differ by 0.05 e or more.", "A Bader charge is not an oxidation state: in a salt it's usually smaller, and in an alloy it also counts how the atoms share the space.", "Our own script averages the atoms' charges, and gives any maximum of the density on a bond between two like atoms of a non-metal or metalloid to those atoms.", "Electrons between the atoms, as in an electride, count as an atom's unless the density has a maximum there.", "The values leave out spin–orbit coupling."], "structure": {"cell": {"a": 4.196, "c": 17.671}, "sites": [["Ba", "2g", 0, 0, 0.1296], ["Ba", "2g", 0, 0, 0.3938], ["Mg", "1c", 0.5, 0.5, 0], ["Mg", "2h", 0.5, 0.5, 0.2587], ["Au", "1d", 0.5, 0.5, 0.5]], "relaxed_in": "r²SCAN", "starting_structure": "a calculated one from the Alexandria database"}, "values": {"mean_charges_e": {"Ba": 0.98, "Mg": -0.83, "Au": -1.41}, "charges_of_unlike_sites_e": {"Ba1": 0.87, "Ba2": 1.08}, "mean_basin_volumes_Å3": {"Ba": 34.0, "Mg": 44.7, "Au": 41.0}}, "ground_state": {"method": "r²SCAN", "program": "our DFT code", "energy_above_hull_meV_per_atom": 55, "magnetic_order": "none"}, "run_times": {"this_property": ["Our DFT code, r²SCAN single point with Bader charges (8 atoms, 288 k-points): 29 s on 4 vCPUs (Intel Xeon)."]}}